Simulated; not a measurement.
{"film": "amorphous Ga–Zn oxide (Ga:Zn = 5:1)", "defect": "an oxygen vacancy", "method": "Plane-wave PAW DFT in VASP 6.6.1, with the potentials In_d, Ga_d_GW, Zn, O and H, at 450 eV, in a periodic amorphous cell of about 72 metal atoms, made self-consistent at the one k-point (¼, ¼, ¼). Each run begins with a rough one in PBEsol, which in a charged cell gives a BRMIX warning, as it starts from neutral atoms. Every run is a single point at a structure that r²SCAN relaxed in our DFT code, in a cell that a learned potential had quenched. A defect's structure is a minimum from a search about one site. It needn't be the lowest there, nor its charge the stable one. The cell has one defect for about 100 O, and a uniform background cancels any charge. Its O are matched to the perfect film's by the least movement, which also names any vacant site, and a distance from the defect is from the nearest of that site and its H. r²SCAN and LAK are meta-GGAs, and HSE06 is a screened hybrid. A shift is a core electron's binding energy, as XPS sees it, less its element's mean in the perfect cell. An initial-state shift has no hole, and is that of the depth of r²SCAN's 1s level, for the metals too. A shift with the hole comes from the cost in total energy of taking an electron from one atom's O 1s, In 3d, Ga 2p or Zn 2p shell and out of the cell, while the valence electrons relax, without spin, and the atoms and the other core electrons are held. That cost less the 1s level's depth is set against its mean over eight O, or two atoms of that metal, drawn at random from the perfect cell, and the difference is added to the initial-state shift. A defect's cell is aligned with the perfect one on the levels of the half of the atoms that lie furthest from the defect. The atoms described are any hydroxyl's O, the nearest metal to any H on metal and, where electrons are trapped, the nearby metal or pair of metals whose spheres gain most s electrons in r²SCAN. Beside an H, those must also match the metals that hold the electrons in our DFT code. If that leaves no O or no metal, the most changed one is added, which is that within 4 Å whose 1s level the defect moves most, up or down. In, Ga and Zn count as bonded to O within 2.65, 2.35 and 2.5 Å, and to H within 2.45, 2.2 and 2.25, and H to O within 1.3.", "film's_making": "The film is modelled by 8 cubic, periodic and stoichiometric cells of 174 atoms, with no surface and no hydrogen of their own. A learned potential cooled each from a melt, at 10 K/ps from 1,900 to 700 K, at no pressure. r²SCAN relaxed the cells to zero pressure, though a cube keeps a shear stress of about 1 GPa, and aged them: it put a vacancy (neutral, and +2) or a proton at each O, or a hydride beside each metal atom, relaxed, undid that and relaxed again, and kept any form that was over 0.04 eV lower with no O–O or metal–metal bond. A wider search can still find lower ones. A sputtered or ALD film isn't made so, and its structure may differ.", "known_errors": "An initial-state shift can have the wrong sign beside a defect: in our first 450 or so defects, r²SCAN's hole added 0.4 to 1.0 eV at a hydroxyl, and took 0.3 to 1.0 eV from a metal with trapped electrons, 0.2 ± 0.1 from a hydride's metal and 0.1 ± 0.2 from an O beside a vacancy. Beside a charged defect that was alone, with no free carriers, the shifts would be roughly 0.2 eV higher for each positive charge and lower for each negative one, which can be 100% of them, and that isn't added. The few drawn atoms leave the zero of the shifts with a hole unsure by about 0.04 eV, or 8% of a shift of 0.5 eV. In five defects' cells, a cutoff of 600 eV or four k-points moved r²SCAN's shifts by at most 0.01 eV, or 2% of their mean size. Between gases, such shifts were within about 5% of those of PySCF with all electrons, though each metal had only two or three gases. No larger cell was tried, and no second code has repeated a film.", "lab_check": "Against hydroxyls' measured O 1s shifts in eight crystalline hydroxides and oxyhydroxides, r²SCAN's were 14% (0.16 eV) off on average, mostly too small, which passes our bar of 25%. LAK's and HSE06's were 12% off. In amorphous InGaZnO₄, ZnGa₂O₄ and ZnAl₂O₄, seven separations of O 1s from a metal's line, less the same in that metal's own oxide, were 92% (0.23 eV) off in r²SCAN, which misses that bar, though the sources themselves scatter by 0.1 to 0.3 eV. The shifts of metal–metal bonds in GaSe and InSe had the right sign and were 33% too small, but are too few for a test. No shift at a vacancy or a hydride was checked.", "series": "XPS shifts: oxygen vacancies in amorphous Ga–Zn oxide (Ga:Zn = 5:1)", "cell": {"name": "cell 6, site 141", "atoms_with_no_defect": "Ga60 Zn12 O102", "side_Å": 12.78, "film's_density_g/cm³": 5.2}, "charge": "0", "metals_about_the_vacant_site_in_the_perfect_film": "Ga2Zn", "atoms_within_4_Å_of_the_defect_or_described_below,_by_their_numbers_in_this_cell,_xyz_in_Å": "the vacant site: 0.00 0.00 0.00; Ga 48: -0.58 -1.15 0.88; Ga 44: -1.32 0.88 -0.27; Zn 66: 2.17 0.62 -0.18; O 72: 2.11 -1.28 -0.55; O 149: 0.16 -0.82 2.54; O 77: -0.08 -2.78 0.01; O 105: 1.43 2.12 -1.15; O 170: -1.47 1.30 -2.09; Ga 57: 0.87 -2.29 -1.53; O 108: -1.65 2.42 0.69; O 107: -0.54 -1.60 -2.53; O 135: -3.06 0.33 0.28; Ga 18: -0.44 0.13 -3.13; O 125: -2.26 -1.90 1.34; O 151: 1.37 0.32 -3.11; O 91: 2.76 1.09 1.69; Ga 42: -3.40 -1.44 -0.21; Ga 14: 1.47 3.52 0.02; Ga 49: -0.38 0.35 3.86; Ga 53: -3.23 1.37 1.82; O 74: 0.95 3.41 1.78", "atoms": [{"line": "O 1s of atom 72", "is": "the most changed O within 4 Å", "neighbours_(and_how_many_O_each_metal_has)": "Ga at 1.87 Å (4 O), Ga at 1.88 Å (4 O), Zn at 1.93 Å (4 O)", "from_the_defect_Å": 2.53, "in_the_perfect_film": "Ga at 1.85 Å (4 O), Ga at 1.85 Å (4 O), Zn at 1.99 Å (5 O)", "moved_from_there_Å": 0.2, "initial-state_shift_in_r²SCAN_eV": 0.34, "of_which_the_change_from_the_perfect_film_eV": 0.4, "shift_with_the_hole_eV": {"r²SCAN": 0.31, "LAK": 0.31, "HSE06": 0.32}}, {"line": "Ga 2p of atom 48", "is": "a metal with a share of the trapped electrons", "neighbours": "O at 1.84, 1.89 and 1.92 Å; nearest metal Ga at 2.45 Å", "from_the_defect_Å": 1.56, "in_the_perfect_film": "O at 1.81, 1.84, 1.84 and 1.88 Å; nearest metal Zn at 3.00 Å", "moved_from_there_Å": 0.34, "s_electrons_gained_in_r²SCAN": 0.08, "initial-state_shift_in_r²SCAN_eV": 0.14, "of_which_the_change_from_the_perfect_film_eV": 0.09, "shift_with_the_hole_eV": {"r²SCAN": -0.26, "LAK": -0.3, "HSE06": -0.27}}, {"line": "Ga 2p of atom 44", "is": "a metal with a share of the trapped electrons", "neighbours": "O at 1.85, 1.88 and 1.90 Å; nearest metal Ga at 2.45 Å", "from_the_defect_Å": 1.61, "in_the_perfect_film": "O at 1.81, 1.81, 1.83 and 1.85 Å; nearest metal Ga at 2.87 Å", "moved_from_there_Å": 0.27, "s_electrons_gained_in_r²SCAN": 0.07, "initial-state_shift_in_r²SCAN_eV": -0.15, "of_which_the_change_from_the_perfect_film_eV": 0.22, "shift_with_the_hole_eV": {"r²SCAN": -0.54, "LAK": -0.6, "HSE06": -0.56}}], "other_atoms_within_4_Å": {"columns": "the atom (and its neighbours), its distance from the defect in Å, its initial-state shift in r²SCAN, and the change in that from the perfect film, in eV", "rows": ["Zn 66 (4 O, was 5 O) 2.26 0.38 0.60", "O 149 (Ga2Zn) 2.67 0.07 -0.03", "O 77 (Ga3) 2.79 0.17 -0.10", "O 105 (Ga2Zn) 2.80 0.12 0.34", "O 170 (Ga3) 2.87 0.39 -0.10", "Ga 57 (4 O) 2.89 0.34 0.08", "O 108 (Ga3) 3.01 -0.43 -0.13", "O 107 (Ga3) 3.04 0.54 0.02", "O 135 (Ga3) 3.09 -0.68 -0.37", "Ga 18 (4 O) 3.16 0.08 -0.03", "O 125 (Ga3) 3.24 -0.21 -0.23", "O 151 (Ga3) 3.41 -0.27 0.06", "O 91 (Ga2Zn) 3.41 0.06 0.17", "Ga 42 (5 O) 3.70 -0.25 -0.14", "Ga 14 (4 O) 3.81 0.28 0.10", "Ga 49 (4 O) 3.90 0.08 -0.02", "Ga 53 (5 O) 3.95 -0.13 -0.15", "O 74 (Ga2Zn) 3.96 0.03 0.04"]}, "initial-state_shifts_in_r²SCAN_of_the_cell's_101_O": {"mean_change_from_the_perfect_film_of_the_12_within_4_Å_eV": 0.01, "greatest_eV": {"here": 1.23, "at_the_same_sites_in_the_perfect_film": 1.24}, "number_over_+0.8_eV": {"here": 5, "at_the_same_sites_in_the_perfect_film": 4}}, "mean_seconds_for_one_hole_on_16_vCPUs,_with_the_last_two_starting_from_r²SCAN's_orbitals": {"the start in PBEsol": 295, "r²SCAN": 324, "LAK": 344, "HSE06": 2812}, "run_times": ["r²SCAN ground state, with core levels and field gradients, in VASP, 2 runs (173 to 174 atoms): 408 to 521 s each on 16 vCPUs (AMD EPYC).", "single points with a core hole in r²SCAN, then LAK, then HSE06, in VASP, 3 runs (173 atoms): 2,661 to 4,593 s each on 16 vCPUs (AMD EPYC, Intel Xeon).", "LAK ground state, with core levels and field gradients, in VASP (173 atoms): 631 s on 16 vCPUs (Intel Xeon).", "HSE06 ground state, with core levels and field gradients, in VASP (173 atoms): 3,164 s on 16 vCPUs (AMD EPYC)."]}